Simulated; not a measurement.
{"formula": "SiPF", "space_group": "P3m1", "property": "one free layer's structure and bands, and the energy to peel it off the crystal", "method": {"name": "r²SCAN+rVV10", "program": "dft", "known_error": "In our tests its exfoliation energies lay within the wide scatter of measurements for three crystals and 35% under the one measurement for a fourth, the gaps of 11 monolayers were on average a fifth narrower than tunnelling spectra give on a substrate (which itself narrows them), and the ionisation energies of three dichalcogenides were within 0.15 eV of the usual values on a substrate, so that with the narrow gaps their affinities came out 0.4 to 0.6 eV too large, while wide-gap BN's ionisation energy was 1.5 eV too small."}, "notes": ["A layer's two faces differ, and the crystal's layers all point one way, so the free layer's energy includes that of the field across it, which the crystal lacks.", "The layer is polar, so its ionisation energies and affinities are for its lower face and then its upper one, by the heights in its structure.", "The layer's values leave out spin–orbit coupling.", "The layer was relaxed with about 14 Å of vacuum between its images, keeping its symmetry, and wasn't tested for distortions or unstable vibrations. Its cell is converged to about 0.3% by its stress, with any steps made between relaxations in fixed cells.", "The space group and the ground state are the bulk crystal's, as are the sizes of the errors in the later notes, though their warnings about the method hold for the layer too.", "The remaining notes are on the crystal's structure and ground state.", "The gap in r²SCAN+rVV10 is typically 20 to 30% too narrow, by our tests."], "caution": "Some of these results are doubtful; see the notes after them.", "structure": {"free_layer": {"layer_group_in_its_standard_setting": "p3m1", "cell": {"a": 3.514, "b": 3.514, "gamma": 120.0}, "columns": ["element", "x", "y", "height_Å"], "atoms": [["Si", 0.3333, 0.6667, 0.319], ["P", 0.0, 0.0, 1.269], ["F", 0.3333, 0.6667, -1.269]], "relaxed_in": "r²SCAN+rVV10"}, "bulk_crystal": {"cell": {"a": 3.514, "c": 5.354}, "sites": [["Si", "1a", 0, 0, 0], ["P", "1b", "1/3", "2/3", 0.1764], ["F", "1a", 0, 0, 0.7015]], "relaxed_in": "r²SCAN+rVV10", "starting_structure": "a calculated one from the Alexandria database"}}, "values": {"exfoliation_energy_meV_per_Å2": 12.3, "exfoliation_energy_meV_per_atom": 44, "layer_band_gap_eV": 2.86, "layer_gap_is_direct": false, "layer_least_direct_gap_eV": 3.26, "layer_valence_top_at": "Γ", "layer_conduction_bottom_at": "M", "layer_ionisation_energy_eV": [7.81, 6.79], "layer_electron_affinity_eV": [4.95, 3.93], "layer_step_in_vacuum_level_eV": 1.02, "layer_magnetic_order": "none", "layer_thickness_between_outermost_nuclei_Å": 2.54, "layer_strain_when_freed_percent": 0.0, "layer_spacing_in_the_crystal_Å": 5.35, "shortest_contact_between_layers_Å": 3.47}, "ground_state": {"method": "r²SCAN+rVV10", "program": "dft", "energy_above_hull_meV_per_atom": 81, "magnetic_order": "none"}, "notes_on_the_results": {"notes": ["Where the edges lie is less sure than the gap, since other valleys may come close.", "The layer's gap in HSE06 isn't given, since that is set up only for a layer with a gap of its own whose two faces' vacuum levels differ by under 0.5 eV.", "The shortest contact between the crystal's layers is P–F, which may be partly a chemical bond, unlike those in the van der Waals crystals of our tests."]}, "run_times": {"this_property": ["r²SCAN+rVV10 single point, 6 runs (3 atoms): from 5 s to 9 s (both of those: 245 k-points) on 4 vCPUs (AMD EPYC), summing to 39 s.", "r²SCAN+rVV10 relaxation in a fixed cell, 2 runs (3 atoms, 49 k-points, cell with vacuum): 9 s (4 steps) and 10 s (5 steps) on 4 vCPUs (AMD EPYC).", "r²SCAN+rVV10 single point with band energies, 2 runs (3 atoms, 49 k-points, cell with vacuum): 8 s (bands at 16 k-points) and 11 s (bands at 39 k-points) on 4 vCPUs (AMD EPYC).", "Together these used 5.1 vCPU-minutes."]}}